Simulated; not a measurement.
{"formula": "YScZn2Sn2", "space_group": "P6_3/mmc", "property": "relaxed structure and formation energy", "method": {"name": "r²SCAN", "program": "dft", "known_error": "On alloys and other crystals with few anions or none in our tests, it missed measured formation enthalpies by 0.05 eV per atom and volumes by 1.5% on average. Its competing phases and elements may have used any of our builds. Put on one zero, their energies agreed within 0.13 meV per atom in nine of ten, but about one magnetic run in fifty ended in another state."}, "notes": ["A learned potential took the relaxation's first steps, and DFT finished it. No distortion of lower symmetry was looked for, except any that an order of spins or orbitals brings, so the crystal may be unstable against one.", "The values with spin–orbit coupling rest on a further run, with no atom moved. All the others leave it out.", "The hull is built from a list of measured and predicted phases of these elements, in the same method. Most of those were relaxed by a learned potential and then loosely by DFT, which in a few left the potential's cell as it was.", "In our tests the cohesive energies of 22 transition metals missed by 0.4 eV per atom on average, and a compound carries its elements' errors in proportion.", "The states at the Fermi level are averaged over about 0.1 eV.", "r²SCAN puts grey tin, the reference for Sn, about 0.1 eV per atom too far below white tin, the metal (against the real difference in Mehl et al., arXiv:2010.07168). So a metal's formation energy can be about 0.1 eV too high for each Sn atom, as our fit to measured intermetallics also finds, with a wide scatter. That changes its energy above the hull only where elemental Sn is a competing phase."], "structure": {"cell": {"a": 4.429, "c": 15.397}, "sites": [["Y", "2b", 0, 0, 0.25], ["Sc", "2a", 0, 0, 0], ["Zn", "4f", "1/3", "2/3", 0.1566], ["Sn", "4f", "1/3", "2/3", 0.6069]], "relaxed_in": "r²SCAN", "before_relaxation": {"source": "a calculated one from the Open Quantum Materials Database", "space_group": "P6_3/mmc", "cell": {"a": 4.494, "c": 15.023}, "sites": [["Y", "2b", 0, 0, 0.25], ["Sc", "2a", 0, 0, 0], ["Zn", "4f", "1/3", "2/3", 0.1551], ["Sn", "4f", "1/3", "2/3", 0.6055]]}}, "values": {"formation_energy_eV_per_atom": -0.578, "energy_above_hull_meV_per_atom": 30, "cohesive_energy_eV_per_atom": 3.51, "band_gap_eV": 0.0, "states_at_fermi_level_per_eV_per_atom": 0.18, "unenhanced_sommerfeld_coefficient_mJ_per_K2_per_mol_of_atoms": 0.42, "density_g_per_cm3": 6.38, "volume_Å3_per_atom": 21.79, "magnetic_order": "none", "formation_energy_with_spin_orbit_eV_per_atom": -0.579, "band_gap_with_spin_orbit_eV": 0.0, "states_at_fermi_level_with_spin_orbit_per_eV_per_atom": 0.18, "dimensions_of_bonding": 3, "is_polar": false, "nearest_neighbours_Å": {"Zn–Sn": 2.67, "Y–Zn": 2.93, "Sc–Sn": 3.04}, "neighbours": {"Y": "6 Zn at 2.93 Å and 6 Sn at 3.38 Å", "Sc": "6 Sn at 3.04 Å and 6 Zn at 3.51 Å", "Zn": "3 Sn at 2.67 Å, 1 Zn at 2.88 Å, 3 Y at 2.93 Å and 3 Sc at 3.51 Å", "Sn": "3 Zn at 2.67 Å, 3 Sc at 3.04 Å and 3 Y at 3.38 Å"}, "shortest_distances_of_other_pairs_Å": {"Y–Sc": 3.85}, "lowest_mixture_of_other_formulas": [{"formula": "ScZnSn", "space_group": "P6_3/mmc", "share_of_atoms": 0.5, "formation_energy_eV_per_atom": -0.508, "structure_is_by_analogy": true}, {"formula": "YZnSn", "space_group": "P6_3/mmc", "share_of_atoms": 0.5, "formation_energy_eV_per_atom": -0.685, "structure_is_from": "the Materials Project"}], "energy_above_that_mixture_meV_per_atom": 19}, "notes_on_the_results": {"notes": ["The formation energy is relative to hcp Y (ferromagnetic in r²SCAN, unlike the real metal; the moments lower that metal by about 40 meV per Y atom), hcp Sc (ferromagnetic in r²SCAN, unlike the real metal; the moments lower that metal by about 40 meV per Sc atom), hcp Zn and grey Sn.", "The crystal lies 30 meV per atom above another structure of this formula, one from OQMD in space group P6_3/mmc too but with its atoms arranged differently. That structure has a formation energy of −0.608 eV per atom and 21.9 Å³ per atom, and is listed with 12 atoms in its primitive cell. On its own mesh of k-points, that structure's gap is zero in r²SCAN.", "No lower state came from starting with parallel spins.", "Its electrons could fill whole bands, but these overlap the next by at least 0.82 eV."]}, "run_times": {"relaxation_and_ground_state": ["The learned potential PET-MAD, first guess at the structure, which DFT may not use (12 atoms): 12 s on 4 vCPUs (AMD EPYC).", "r²SCAN single point, 5 runs (12 atoms): from 9 s (192 k-points, light settings) to 18 s (484 k-points) on 4 vCPUs (AMD EPYC), summing to 71 s.", "r²SCAN relaxation (12 atoms, 243 k-points, 4 steps): 12 s on 16 vCPUs (AMD EPYC).", "r²SCAN single point with band energies (12 atoms, 243 k-points, bands at 101 k-points): 9 s on 16 vCPUs (AMD EPYC).", "r²SCAN single point with density of states (12 atoms, 98 k-points, 784-point k-mesh for the density of states): 28 s on 4 vCPUs (Intel Xeon).", "r²SCAN+SOC single point with density of states (12 atoms, 98 k-points, 784-point k-mesh for the density of states): 26 s on 16 vCPUs (AMD EPYC).", "Together these used 20 vCPU-minutes."]}}